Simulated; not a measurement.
{"formula": "ScMnCoB2", "space_group": "I-4m2", "property": "electric field gradients and quadrupole couplings", "method": {"name": "r²SCAN", "program": "dft", "known_error": "In our tests on 74 crystals, none a known magnet or with a U, 83 quadrupole couplings lay typically 10% from the measured ones, but small ones can be far off, and in four salts with nearly degenerate d orbitals Fe's Mössbauer splittings were mostly 1.6 to 3 times too large."}, "notes": ["The gradients are for atoms at rest. Vzz is the tensor's principal value of largest size. A coupling is the size of eQVzz/h, for the isotope's tabulated quadrupole moment Q (Stone, IAEA, INDC(NDS)-0833, 2021).", "The gradients are those of the magnetic state, whose order, uneven filling of the orbitals or slight distortion can give a site a gradient or an asymmetry that the structure's symmetry forbids. Where it makes a site's atoms differ, the largest is given. An NQR line leaves out the hyperfine field of that order, which would split it.", "The remaining notes are on the crystal's structure and ground state.", "r²SCAN puts the magnetic metals Cr, Fe and Co too low in energy beside many of their compounds, so one that has been made can seem unstable, most of all where that element is among its competing phases.", "r²SCAN can give a metal moments that are too large, or that the real one lacks, and can choose the wrong order."], "caution": "Some of these results are doubtful; see the notes after them.", "values": {"sites": {"Sc": {"Vzz_1e21_V_per_m2": -2.71, "asymmetry": 0.0, "isotope": "45Sc", "quadrupole_coupling_size_MHz": 14.4, "highest_NQR_line_MHz": 3.09}, "Mn": {"Vzz_1e21_V_per_m2": 1.04, "asymmetry": 0.0, "isotope": "55Mn", "quadrupole_coupling_size_MHz": 8.31, "highest_NQR_line_MHz": 2.49}, "Co": {"Vzz_1e21_V_per_m2": -3.09, "asymmetry": 0.0, "isotope": "59Co", "quadrupole_coupling_size_MHz": 31.4, "highest_NQR_line_MHz": 6.73}, "B": {"Vzz_1e21_V_per_m2": 0.37, "asymmetry": 0.33, "Vzz_axis": "at right angles to c", "isotope": "11B", "quadrupole_coupling_size_MHz": 0.365, "highest_NQR_line_MHz": 0.186}}}, "structure": {"cell": {"a": 3.416, "c": 9.039}, "sites": [["Sc", "2a", 0, 0, 0], ["Mn", "2c", 0, 0.5, 0.25], ["Co", "2d", 0, 0.5, 0.75], ["B", "4e", 0, 0, 0.3987]], "relaxed_in": "r²SCAN", "starting_structure": "a calculated one from the Alexandria database"}, "ground_state": {"method": "r²SCAN", "program": "dft", "energy_above_hull_meV_per_atom": 91, "magnetic_order": "antiferromagnetic"}, "notes_on_the_results": {"notes": ["By Löwdin's projections, B's p orbital along the axis of Vzz holds 0.94 electrons, and the two across it 0.96 each on average. These counts move charge from anions to cations, so they compare only between sites with like neighbours, and to about 0.03 electron. In our tests an imbalance of under 0.2 electron followed the gradient poorly.", "At Sc, Mn and Co, a coarser mesh of k-points may change the gradient by up to a quarter, or by 0.04 × 10²¹ V/m² where it is small."]}, "run_times": {"this_property": ["r²SCAN single point with electric field gradients, 2 runs (10 atoms, spin-polarised): 53 s (1,690 k-points) and 2.5 min (3,888 k-points) on 16 vCPUs (AMD EPYC).", "r²SCAN single point (10 atoms, 800 k-points, spin-polarised): 2.0 min on 4 vCPUs (AMD EPYC).", "Together these used 62 vCPU-minutes."]}}